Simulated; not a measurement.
{"formula": "NiO", "space_group": "Fm-3m", "property": "the paramagnet's gap, local moments and mass enhancement, from its d electrons' repulsion", "method": {"name": "DFT+DMFT, starting from the crystal as relaxed in r²SCAN+U (U = 2.4 eV on Ni)", "program": "w2dynamics 1.1.5; Quantum ESPRESSO 7.5; TRIQS 4.0.2", "settings": {"double_counting": "following", "kelvin": 600, "anion_u": true}, "run_in": "r²SCAN+DMFT at 600 K", "by_quantity": ["band gap: r²SCAN+DMFT at 600 K, paramagnetic"], "in_general": "Dynamical mean-field theory solves open d shells' density–density repulsion by quantum Monte Carlo, without magnetic order, spin–orbit coupling or correlations between atoms. It starts from DFT, with a fixed U lowering anions' p levels. U is from linear response (±0.5 eV), and J 70% of the atom's. Gaps are mostly within 1 eV of measurement (Fe₂O₃'s is nearly doubled), γ within about threefold. Some Mott insulators stay metallic. Its bands are r²SCAN's, or PBEsol's if that loop fails, lets a d count run away or loses a high spin. In our tests its gaps on r²SCAN's and PBEsol's bands differed by up to about 0.8 eV, either way. On r²SCAN's its γ was lower in 9 of 10 metals, typically by 15%, and so further below measurement in 8. On r²SCAN's bands over a third of the high-spin oxides of Mn, Fe and Co didn't settle, and so got no values. On PBEsol's, the fluoride MnF₂'s gap is 2 to 4 eV too narrow. Quantum ESPRESSO gives the bands and U. TRIQS gives the orbitals and lattice sums, and w2dynamics the Monte Carlo, which TRIQS repeats. Our own scripts run the loop, fit the self-energy, and derive gaps, masses and γ.", "caveats": ["A broad band may give none, though it holds many states. The gap is found from a self-energy that is continued from imaginary frequencies, so gaps that differ by under about 0.4 eV may differ only by noise.", "Hund's coupling, the double counting and the use of a U on anions were chosen here to suit measured gaps, masses and heat capacities, perhaps including this crystal's."]}, "notes": ["DFT+DMFT of the paramagnet at 600 K, by w2dynamics and TRIQS on Quantum ESPRESSO's r²SCAN bands without spin (with a GGA's pseudopotentials). The p levels are lowered by a fixed U, from linear response in other compounds: 8 eV on O. The d shells have U from linear response in PBEsol and J at 70% of the free atom's: 8.5 and 0.93 eV for Ni."], "values": {"paramagnet's_state_by_DMFT_(insulator_semimetal_bad_metal_damped_metal_or_Fermi_liquid)": "insulator", "paramagnet's_gap_by_DMFT_in_eV": 5.0, "magnetic_ions'_share_of_the_states_at_the_poorer_edge_of_the_gap_by_DMFT_taken_as_0_if_there_is_no_gap_or_a_wide_band_sets_it_in_%": 0, "mass_enhancement_by_DMFT": null, "electronic_heat_capacity_coefficient_γ_by_DMFT_per_formula_unit_in_mJ/(mol_K²)": null, "paramagnet's_largest_lasting_local_moment_along_one_axis_by_DMFT_in_μB": 1.9, "largest_instantaneous_local_moment_along_one_axis_by_DMFT_in_μB": 1.91}, "structure": {"cell": {"a": 4.183}, "sites": [["Ni", "4a", 0, 0, 0], ["O", "4b", 0.5, 0.5, 0.5]], "relaxed_in": "r²SCAN+U (U = 2.4 eV on Ni)", "starting_structure": "a measured one from the Crystallography Open Database"}, "notes_on_the_results": {"notes": ["The paramagnet is an insulator, with a gap of 5.0 eV, where the bands have none. A wide band with few states sets that gap. The main bodies of states begin 5.6 eV apart, and are 52% Ni d on the filled side and 93% Ni d on the empty one.", "Ni's d shell holds 8.11 electrons with its share of the bonds (8.43 in the bands), and that number fluctuates by ±0.33. Electrons in each orbital, lowest level first: t₂g 2.00 × 3; eg 1.06 × 2.", "Ni's moment is 1.91 μB at any instant, as a root mean square along one axis, and 1.88 μB of that lasts rather than being screened. Its d states peak at about −3.5 and +3.3 eV from the middle of the gap. Peaks that lie over 1 eV away are rough, and may merge. A broad band may give none, though it holds many states. The gap is found from a self-energy that is continued from imaginary frequencies, so gaps that differ by under about 0.4 eV may differ only by noise."]}, "run_times": {"this_calculation": ["Quantum ESPRESSO, DFPT@PBEsol linear-response Hubbard U with its ground state (2 atoms, 1 perturbed atom, coarse k- and q-meshes): 21 s on 16 vCPUs (AMD EPYC)."]}}